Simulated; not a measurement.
{"formula": "Ca2NiIn3", "space_group": "Pmm2", "property": "electric field gradients and quadrupole couplings", "method": {"name": "r²SCAN", "program": "our DFT code", "known_error": "In our tests on 74 crystals, 83 quadrupole couplings of various elements lay typically 10% from the measured ones, and within 25% four times in five, though small ones can be far off."}, "notes": ["The gradients are for atoms at rest. Vzz is the tensor's principal value of largest size. A coupling is the size of eQVzz/h, for the isotope's tabulated quadrupole moment Q (Stone, IAEA, INDC(NDS)-0833, 2021). A site's number counts its element's sites in the structure's order.", "Spin–orbit coupling is left out, which can move the gradients at and beside In. In our tests it moved some heavy elements' by next to nothing, and Bi's in Bi₂Se₃ by over half.", "The gradient at Ni is less sure than the known error says. In our repeats of gradients over 0.3 × 10²¹ V/m² that passed our other checks, our DFT code's and VASP's sizes differed by over a quarter at 17 of 48 sites of Ni and 12 of 44 of Ir, against 4% of all others."], "caution": "Some of these results are doubtful; see the notes after them.", "structure": {"cell": {"a": 3.761, "b": 4.701, "c": 8.338}, "sites": [["Ca", "1a", 0, 0, 0], ["Ca", "1b", 0, 0.5, 0.4534], ["Ni", "1c", 0.5, 0, 0.2966], ["In", "1c", 0.5, 0, 0.6091], ["In", "1d", 0.5, 0.5, 0.1545], ["In", "1d", 0.5, 0.5, 0.805]], "relaxed_in": "r²SCAN", "starting_structure": "a calculated one from the Alexandria database"}, "values": {"sites": {"Ca1": {"Vzz_1e21_V_per_m2": 0.6, "asymmetry": 0.91, "isotope": "43Ca", "quadrupole_coupling_size_MHz": 0.596, "highest_NQR_line_MHz": 0.116}, "Ca2": {"Vzz_1e21_V_per_m2": 0.83, "asymmetry": 0.04, "isotope": "43Ca", "quadrupole_coupling_size_MHz": 0.821, "highest_NQR_line_MHz": 0.176}, "Ni": {"Vzz_1e21_V_per_m2": 2.39, "asymmetry": 0.53, "isotope": "61Ni", "quadrupole_coupling_size_MHz": 9.38, "highest_NQR_line_MHz": 4.91}, "In1": {"Vzz_1e21_V_per_m2": 19.0, "asymmetry": 0.22, "Vzz_axis": "along a", "isotope": "115In", "quadrupole_coupling_size_MHz": 355, "highest_NQR_line_MHz": 59.0}, "In2": {"Vzz_1e21_V_per_m2": 18.5, "asymmetry": 0.79, "Vzz_axis": "along a", "isotope": "115In", "quadrupole_coupling_size_MHz": 345, "highest_NQR_line_MHz": 54.5}, "In3": {"Vzz_1e21_V_per_m2": 15.6, "asymmetry": 0.1, "Vzz_axis": "along a", "isotope": "115In", "quadrupole_coupling_size_MHz": 292, "highest_NQR_line_MHz": 48.6}}}, "ground_state": {"method": "r²SCAN", "program": "our DFT code", "energy_above_hull_meV_per_atom": 101, "magnetic_order": "none"}, "notes_on_the_results": {"notes": ["By Löwdin's projections, In1's p orbital along the axis of Vzz holds 0.66 electrons, and the two across it 0.85 each on average; In2's p orbital along the axis of Vzz holds 0.69 electrons, and the two across it 0.90 each on average; In3's p orbital along the axis of Vzz holds 0.66 electrons, and the two across it 0.80 each on average. These counts move charge from anions to cations, so they compare only between sites with like neighbours, and to about 0.03 electron. In our tests such counts followed large changes of a gradient, but not always those of about 10%.", "At Ca1, Ca2 and Ni, a coarser mesh of k-points may change the gradient by up to a quarter, or by 0.04 × 10²¹ V/m² where it is small.", "Where the asymmetry is near 1, Vzz's sign and axis say little."]}, "run_times": {"this_property": ["Our DFT code, r²SCAN single point with electric field gradients (6 atoms, 2,688 k-points): 23 s on 16 vCPUs (AMD EPYC).", "Our DFT code, r²SCAN single point with electric field gradients (6 atoms, 1,300 k-points): 1.8 min on 4 vCPUs (Intel Xeon).", "Our DFT code, r²SCAN single point (6 atoms, 594 k-points): 72 s on 4 vCPUs (Intel Xeon).", "Together these used 18 vCPU-minutes."]}}